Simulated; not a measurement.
{"formula": "ZrNi4B4", "space_group": "P4_2/nmc", "property": "relaxed structure and formation energy", "method": {"name": "r²SCAN", "program": "dft", "known_error": "On alloys and other crystals with few anions or none in our tests, it missed measured formation enthalpies by 0.05 eV per atom and volumes by 1.5% on average. Its competing phases and elements may have used any of our builds. Put on one zero, their energies agreed within 0.13 meV per atom in nine of ten, but about one magnetic run in fifty ended in another state."}, "notes": ["A learned potential took the relaxation's first steps, and DFT finished it. No distortion of lower symmetry was looked for, except any that an order of spins or orbitals brings, so the crystal may be unstable against one.", "The hull is built from a list of measured and predicted phases of these elements, in the same method. Most of those were relaxed by a learned potential and then loosely by DFT, which in a few left the potential's cell as it was.", "In our tests the cohesive energies of 22 transition metals missed by 0.4 eV per atom on average, and a compound carries its elements' errors in proportion.", "The states at the Fermi level are averaged over about 0.1 eV.", "Our list of phases has no other structure of this formula, so none was compared."], "values": {"formation_energy_eV_per_atom": -0.455, "energy_above_hull_meV_per_atom": 91, "cohesive_energy_eV_per_atom": 5.91, "band_gap_eV": 0.0, "states_at_fermi_level_per_eV_per_atom": 0.47, "unenhanced_sommerfeld_coefficient_mJ_per_K2_per_mol_of_atoms": 1.1, "density_g_per_cm3": 7.26, "volume_Å3_per_atom": 9.39, "magnetic_order": "none", "dimensions_of_bonding": 3, "is_polar": false, "nearest_neighbours_Å": {"B–B": 1.72, "Ni–B": 2.05, "Zr–Ni": 2.81}, "neighbours": {"Zr": "12 Ni (4 at 2.81 and 8 at 2.91 Å) and 12 B at 2.84 Å", "Ni": "5 B (2 at 2.05 and 3 at 2.06 Å), 4 Ni (1 at 2.45, 1 at 2.51 and 2 at 2.56 Å) and 3 Zr (1 at 2.81 and 2 at 2.91 Å)", "B": "1 B at 1.72 Å, 5 Ni (2 at 2.05 and 3 at 2.06 Å) and 3 Zr at 2.84 Å"}, "lowest_mixture_of_other_formulas": [{"formula": "Ni2B", "space_group": "I4/mcm", "share_of_atoms": 0.667, "formation_energy_eV_per_atom": -0.288, "structure_is_from": "the Materials Project"}, {"formula": "ZrB2", "space_group": "P6/mmm", "share_of_atoms": 0.333, "formation_energy_eV_per_atom": -1.063, "structure_is_from": "the Materials Project"}], "energy_above_that_mixture_meV_per_atom": 91}, "structure": {"origin_choice": 2, "cell": {"a": 4.954, "c": 6.883}, "sites": [["Zr", "2a", 0.75, 0.25, 0.75], ["Ni", "8g", 0.25, 0.497, 0.6158], ["B", "8g", 0.25, 0.0765, 0.9103]], "relaxed_in": "r²SCAN", "before_relaxation": {"source": "a guess, made by putting other elements into a known structure and scaling its cell", "space_group": "P4_2/nmc", "origin_choice": 2, "cell": {"a": 5, "c": 6.967}, "sites": [["Zr", "2a", 0.75, 0.25, 0.75], ["Ni", "8g", 0.25, 0.5003, 0.611], ["B", "8g", 0.25, 0.0742, 0.9075]]}}, "notes_on_the_results": {"notes": ["The formation energy is relative to ω-Zr (lower in r²SCAN than its usual form), ferromagnetic fcc Ni and α-rhombohedral B.", "No lower state came from starting with parallel or opposed spins."]}, "run_times": {"relaxation_and_ground_state": ["The learned potential PET-OMat, first guess at the structure, which DFT may not use (18 atoms): 12 s on 4 vCPUs (AMD EPYC).", "r²SCAN single point, 8 runs (18 atoms): from 12 s (245 k-points, light settings) to 41 s (245 k-points, spin-polarised, light settings) on 4 vCPUs (Intel Xeon), summing to 3.9 min.", "r²SCAN single point, 3 runs (18 atoms, 245 k-points, spin-polarised, light settings): 14 to 19 s each on 16 vCPUs (Intel Xeon), summing to 50 s.", "r²SCAN relaxation (18 atoms, 216 k-points, 5 steps): 9 s on 16 vCPUs (Intel Xeon).", "r²SCAN single point with band energies (18 atoms, 256 k-points, bands at 144 k-points): 23 s on 16 vCPUs (Intel Xeon).", "Together these used 38 vCPU-minutes."]}}